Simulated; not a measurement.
{"material": "amorphous SiO₂/largely crystalline HfO₂ with an oxide layer of 50% Cs and 50% Te", "family": "dipole layers between amorphous silica and largely crystalline hafnia", "design": {"dopant": "Te", "codopant": "Cs", "share": 50}, "added_cations_1e14_per_cm2": {"Cs": 3.63, "Te": 3.63}, "method": "Learned potentials made this structure. NEP89 quenched the two films, and PET-MAD relaxed them, and then, with every mass set to 25 u, melted the middle of the stack at 5000 K, held it at 3200 K for 4.5 ps, cooled it to 1400 K in 9 ps and then to 100 K, and relaxed it. r²SCAN at 500 eV (PAW, Γ point, dipole correction) then relaxed it for up to 12 steps, towards 0.12 eV/Å. Atoms tagged 0 stayed where the potentials put them, and those tagged 2 moved as one body. The undoped stacks' and crystalline oxides' values were calculated beforehand in the DFT code, with the same PAW files. A threshold shift is the vacuum step of a blank, which is the same stack with a layer of HfO₂, less this stack's.", "check_against_measurements": "This method missed its check: for six elements, differences between mean shifts were 0.32 V off, where 0.25 was allowed and predicting no change gives 0.44. That supports a large change's direction, and not its size. The other quantities are unchecked. No measured shift was compared for Cs. No measured shift was compared for Te.", "limits": "There is no silicon channel, gate metal or fixed charge, and the layer was put at the interface by hand. The potentials have no explicit long-range electrostatics. PET-MAD's energies favour large dipoles more than r²SCAN's do, so it probably exaggerates differences between layers. The slab's free faces can set its gap. The melt's height is fixed by an assumed volume for each oxide, which the added thickness mostly repeats.", "note": "This is one small glass. Its step scatters from glass to glass by 0.6 to 1.2 V, depending on the layer, so only the mean of many is a prediction. A state's shares are as the DFT code divides it among the atoms, and another division would give other shares.", "zero_of_the_shifts": "The blank only adds HfO₂ to HfO₂, which should shift nothing, yet its vacuum step lies 0.26 ± 0.05 V from that of the stack with no layer, for an unknown cause. So the zero of these shifts is unsure by about that much, and those from the blank were mostly more negative than the measured ones.", "threshold_shift_of_all_cells_V": {"mean": -1.445, "standard_error": 0.093, "cells": 127, "mean_from_the_stack_with_no_layer": -1.183}, "r2SCAN": {"vacuum_step_hafnia_less_silica_eV": -0.169, "slab_gap_eV": 3.275, "highest_filled_state_shares": {"O": 0.91, "Si": 0.0, "Hf": 0.07, "Cs": 0.02, "Te": 0.0}, "lowest_empty_state_shares": {"O": 0.4, "Si": 0.02, "Hf": 0.02, "Cs": 0.09, "Te": 0.47}, "threshold_shift_V": -0.599, "largest_force_left_eV_per_angstrom": 0.169, "dopants": {"Cs": {"effective_coordination_number": 4.77, "oxygen_bond_angstrom": 3.023, "share_of_its_oxygens_on_Si": 0.28, "share_of_its_oxygens_on_Hf": 0.61}, "Te": {"effective_coordination_number": 2.98, "oxygen_bond_angstrom": 1.872, "share_of_its_oxygens_on_Si": 0.17, "share_of_its_oxygens_on_Hf": 0.67}}, "Si_O_Si_bridges": 46, "oxygens_on_one_Si": 4, "O_O_bonds": 0}, "structure_from_the_learned_potentials": {"cell_angstrom": [10.5, 10.5, 30.0], "elements": "O Si Si O O Si Si O O Si O O O O O O Si Si O O O O O Si O O O O O Si O O Si Si Si O O O O O Si O Si O O Si O Si O O O O O O Si Si Si O Si O Si O O O O O Si Si Si O O O O O Hf O O O O O Hf O Hf O Hf O O O O Hf O O O O O Hf O Hf Hf O Hf O O Hf Hf O O O O Hf O O Hf O O Hf Hf O Hf Hf O Hf Hf O O O Hf O O O O Hf O Hf O O Hf Hf O O O O O O O Cs O O O O Te Cs Te Cs O O Te O Cs Te O O", "tags": "100010010110110111110011000011111010011100101100100110011100101100100111222212212121221211222221122221211212112212211212111111212112211222111111111111111111111111", "positions_angstrom": [[0.827, 3.854, 10.342], [0.858, 0.258, 6.421], [0.683, 7.931, 6.073], [0.767, 7.976, 7.703], [7.152, 2.196, 12.769], [5.648, 7.048, 6.327], [1.409, 3.101, 6.486], [4.281, 6.12, 12.236], [6.904, 7.275, 5.275], [3.009, 1.678, 11.942], [0.197, 9.349, 11.984], [8.52, 2.298, 7.948], [4.572, 2.143, 11.976], [5.774, 0.025, 11.817], [2.857, 6.079, 7.792], [2.61, 0.094, 12.238], [2.661, 6.391, 12.044], [6.117, 1.623, 11.709], [9.086, 7.387, 11.17], [1.941, 9.076, 10.053], [10.346, 3.455, 6.228], [1.143, 9.414, 5.539], [2.334, 2.635, 13.061], [9.479, 8.95, 10.975], [4.306, 6.373, 5.671], [8.108, 4.556, 6.727], [7.948, 8.412, 7.36], [8.141, 2.042, 5.475], [8.112, 9.693, 11.368], [7.653, 2.606, 9.296], [9.286, 4.922, 11.526], [2.317, 6.333, 10.444], [5.456, 6.554, 11.193], [8.178, 8.204, 5.739], [6.551, 9.427, 10.973], [1.36, 10.481, 7.943], [1.685, 6.778, 5.545], [2.465, 1.869, 10.42], [6.397, 9.412, 9.364], [2.351, 7.949, 12.462], [8.206, 0.493, 6.029], [6.148, 6.028, 7.475], [9.965, 3.516, 11.108], [6.993, 0.261, 7.123], [1.812, 5.289, 12.853], [1.82, 9.279, 11.676], [1.627, 2.932, 8.073], [8.802, 3.104, 6.552], [9.928, 9.316, 9.474], [5.395, 8.51, 7.057], [6.852, 3.969, 8.978], [8.905, 2.719, 10.265], [4.794, 6.404, 9.712], [9.749, 0.4, 6.543], [2.838, 5.842, 6.198], [2.086, 3.184, 9.578], [8.381, 6.0, 10.727], [6.868, 5.758, 11.297], [6.639, 9.308, 7.792], [1.596, 1.596, 5.853], [1.869, 3.99, 13.92], [2.412, 4.269, 5.913], [5.926, 8.056, 11.523], [6.568, 1.724, 10.106], [9.667, 7.594, 5.549], [8.064, 9.692, 5.034], [3.344, 5.774, 9.31], [0.899, 9.18, 8.794], [7.376, 5.182, 8.044], [8.37, 5.968, 9.094], [10.18, 2.502, 12.358], [3.369, 4.169, 9.532], [4.619, 6.56, 23.155], [4.289, 8.309, 24.966], [3.14, 10.06, 24.54], [7.098, 4.81, 24.919], [8.478, 1.314, 21.14], [9.542, 8.313, 24.963], [7.141, 10.063, 22.96], [9.069, 9.248, 17.107], [0.477, 1.31, 23.433], [9.304, 6.526, 19.355], [5.734, 4.809, 23.441], [8.471, 8.666, 20.26], [3.144, 3.059, 24.537], [1.846, 4.815, 24.916], [0.237, 10.223, 19.277], [7.146, 6.554, 22.958], [5.943, 4.681, 21.307], [7.156, 10.2, 20.786], [4.617, 3.06, 23.147], [4.615, 10.062, 23.155], [9.868, 6.563, 23.15], [1.844, 1.31, 24.906], [9.541, 4.815, 24.966], [1.698, 9.874, 20.737], [2.978, 0.966, 20.32], [8.397, 6.56, 24.543], [5.732, 1.312, 23.445], [9.539, 1.306, 24.961], [8.395, 3.061, 24.548], [0.166, 7.289, 16.977], [1.891, 3.064, 22.953], [2.048, 2.783, 20.865], [5.002, 4.83, 19.483], [7.147, 3.06, 22.962], [0.672, 1.233, 21.336], [9.867, 3.064, 23.158], [8.705, 3.205, 19.317], [9.785, 1.464, 19.603], [9.861, 10.06, 23.145], [7.1, 8.31, 24.912], [7.327, 3.11, 20.867], [1.891, 10.057, 22.953], [1.896, 6.559, 22.953], [10.066, 4.658, 19.666], [7.712, 6.764, 20.817], [4.286, 1.314, 24.966], [4.822, 8.112, 19.754], [3.143, 6.559, 24.541], [3.263, 8.582, 20.95], [4.706, 1.494, 19.303], [1.943, 6.793, 20.709], [2.826, 4.343, 15.113], [0.94, 4.829, 21.27], [7.9, 0.498, 18.882], [0.482, 4.814, 23.439], [10.25, 4.573, 17.45], [1.848, 8.312, 24.91], [3.805, 6.277, 20.209], [0.574, 8.243, 21.405], [8.395, 10.059, 24.542], [7.097, 1.314, 24.921], [10.044, 8.344, 18.754], [5.498, 10.03, 19.544], [4.288, 4.806, 24.96], [0.481, 8.314, 23.435], [5.729, 8.311, 23.441], [6.332, 6.556, 19.392], [6.169, 8.286, 21.341], [4.691, 5.227, 17.468], [5.942, 1.432, 21.279], [8.55, 4.887, 21.12], [3.63, 3.4, 19.866], [6.105, 3.105, 19.164], [1.842, 0.248, 16.315], [9.445, 0.994, 14.651], [4.4, 8.036, 17.764], [1.524, 8.166, 19.191], [1.453, 5.612, 19.014], [8.28, 0.456, 16.999], [5.046, 2.675, 15.153], [9.186, 2.686, 13.982], [8.68, 7.997, 14.414], [6.151, 6.97, 15.682], [0.746, 2.906, 19.409], [4.456, 6.768, 16.348], [4.281, 1.321, 17.511], [7.614, 4.777, 16.879], [1.188, 5.695, 17.11], [9.759, 1.491, 17.408], [0.353, 3.692, 14.528]]}, "structure_after_r2SCAN": {"cell_angstrom": [10.5, 10.5, 30.0], "elements": "O Si Si O O Si Si O O Si O O O O O O Si Si O O O O O Si O O O O O Si O O Si Si Si O O O O O Si O Si O O Si O Si O O O O O O Si Si Si O Si O Si O O O O O Si Si Si O O O O O Hf O O O O O Hf O Hf O Hf O O O O Hf O O O O O Hf O Hf Hf O Hf O O Hf Hf O O O O Hf O O Hf O O Hf Hf O Hf Hf O Hf Hf O O O Hf O O O O Hf O Hf O O Hf Hf O O O O O O O Cs O O O O Te Cs Te Cs O O Te O Cs Te O O", "tags": "100010010110110111110011000011111010011100101100100110011100101100100111222212212121221211222221122221211212112212211212111111212112211222111111111111111111111111", "positions_angstrom": [[0.842, 3.86, 10.337], [0.858, 0.258, 6.421], [0.683, 7.931, 6.073], [0.767, 7.976, 7.703], [7.149, 2.267, 12.733], [5.648, 7.048, 6.327], [1.409, 3.101, 6.486], [4.315, 6.14, 12.224], [6.904, 7.275, 5.275], [3.005, 1.716, 11.956], [0.223, 9.381, 11.953], [8.52, 2.298, 7.948], [4.565, 2.176, 11.989], [5.778, 0.052, 11.808], [2.857, 6.079, 7.792], [2.617, 0.126, 12.224], [2.696, 6.425, 12.043], [6.106, 1.652, 11.713], [9.118, 7.395, 11.153], [1.961, 9.081, 10.033], [10.346, 3.455, 6.228], [1.143, 9.414, 5.539], [2.297, 2.691, 13.035], [9.485, 8.96, 10.976], [4.306, 6.373, 5.671], [8.108, 4.556, 6.727], [7.948, 8.412, 7.36], [8.141, 2.042, 5.475], [8.125, 9.712, 11.364], [7.653, 2.607, 9.3], [9.296, 4.916, 11.501], [2.338, 6.34, 10.446], [5.48, 6.576, 11.171], [8.178, 8.204, 5.739], [6.564, 9.453, 10.978], [1.36, 10.481, 7.943], [1.685, 6.778, 5.545], [2.485, 1.878, 10.416], [6.417, 9.426, 9.362], [2.384, 7.984, 12.439], [8.206, 0.493, 6.029], [6.148, 6.028, 7.475], [9.977, 3.512, 11.09], [6.993, 0.261, 7.123], [1.868, 5.352, 12.892], [1.846, 9.31, 11.653], [1.627, 2.932, 8.073], [8.802, 3.104, 6.552], [9.932, 9.327, 9.472], [5.395, 8.51, 7.057], [6.852, 3.969, 8.978], [8.926, 2.715, 10.239], [4.807, 6.409, 9.696], [9.749, 0.4, 6.543], [2.838, 5.842, 6.198], [2.098, 3.186, 9.575], [8.4, 6.016, 10.728], [6.885, 5.776, 11.289], [6.639, 9.308, 7.792], [1.596, 1.596, 5.853], [1.887, 4.04, 13.936], [2.412, 4.269, 5.913], [5.92, 8.08, 11.496], [6.563, 1.734, 10.103], [9.667, 7.594, 5.549], [8.064, 9.692, 5.034], [3.355, 5.778, 9.309], [0.899, 9.18, 8.794], [7.376, 5.182, 8.044], [8.368, 5.97, 9.089], [10.175, 2.496, 12.342], [3.38, 4.173, 9.521], [5.604, 7.6, 23.337], [5.274, 9.35, 25.148], [4.125, 11.1, 24.722], [8.083, 5.85, 25.102], [9.473, 2.359, 21.334], [10.527, 9.353, 25.145], [8.125, 11.104, 23.142], [9.841, 10.126, 17.438], [1.462, 2.35, 23.615], [10.343, 7.584, 19.649], [6.718, 5.85, 23.623], [9.431, 9.704, 20.485], [4.128, 4.1, 24.719], [2.83, 5.856, 25.098], [1.193, 11.263, 19.434], [8.131, 7.594, 23.14], [6.928, 5.741, 21.497], [8.11, 11.223, 21.002], [5.601, 4.1, 23.329], [5.6, 11.103, 23.337], [10.853, 7.604, 23.332], [2.829, 2.35, 25.088], [10.526, 5.856, 25.148], [2.689, 10.918, 20.911], [3.89, 2.0, 20.333], [9.381, 7.601, 24.725], [6.716, 2.353, 23.627], [10.524, 2.346, 25.143], [9.38, 4.102, 24.73], [1.216, 8.377, 17.185], [2.876, 4.104, 23.136], [2.982, 3.83, 21.012], [5.988, 5.862, 19.684], [8.132, 4.101, 23.144], [1.648, 2.277, 21.502], [10.852, 4.104, 23.34], [9.665, 4.23, 19.483], [10.708, 2.48, 19.754], [10.846, 11.101, 23.327], [8.085, 9.35, 25.094], [8.31, 4.145, 21.066], [2.876, 11.098, 23.135], [2.88, 7.6, 23.135], [11.015, 5.684, 19.827], [8.686, 7.785, 21.014], [5.27, 2.355, 25.148], [5.805, 9.138, 19.958], [4.128, 7.6, 24.723], [4.242, 9.616, 21.148], [5.704, 2.542, 19.489], [2.917, 7.831, 20.877], [2.842, 4.28, 15.147], [1.924, 5.837, 21.412], [8.798, 1.517, 19.161], [1.467, 5.855, 23.621], [11.085, 5.72, 17.609], [2.833, 9.352, 25.092], [4.766, 7.317, 20.351], [1.547, 9.292, 21.575], [9.38, 11.1, 24.724], [8.082, 2.355, 25.103], [11.016, 9.378, 18.995], [6.441, 11.058, 19.744], [5.273, 5.846, 25.142], [1.466, 9.354, 23.617], [6.714, 9.352, 23.623], [7.313, 7.576, 19.586], [7.134, 9.311, 21.525], [5.619, 6.206, 17.64], [6.916, 2.471, 21.458], [9.532, 5.898, 21.3], [4.623, 4.428, 20.104], [7.098, 4.159, 19.378], [2.776, 1.666, 16.806], [9.587, 1.258, 14.801], [5.519, 9.063, 17.916], [2.532, 9.208, 19.384], [2.438, 6.623, 19.132], [8.966, 1.266, 17.278], [5.52, 3.746, 14.969], [9.237, 2.835, 13.956], [9.731, 8.726, 14.825], [7.312, 7.753, 15.975], [1.696, 3.915, 19.522], [5.591, 7.767, 16.564], [5.473, 2.477, 17.645], [8.509, 5.091, 16.882], [2.094, 6.73, 17.272], [10.417, 2.404, 17.463], [0.316, 3.868, 14.444]]}, "run_times": ["melt and quench of 2 cells with the learned potential PET-MAD, 64 runs (162 atoms): 2,031 to 5,428 s each on 4 vCPUs (AMD EPYC, Intel Xeon).", "r²SCAN relaxation, 127 runs (162 atoms): 138 to 1,164 s each on 16 vCPUs (AMD EPYC, Intel Xeon).", "HSE06 single point, 4 runs (162 atoms): 661 to 1,314 s each on 16 vCPUs (AMD EPYC, Intel Xeon)."]}